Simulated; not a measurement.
{"formula": "LuBiO3", "space_group": "Pnma", "property": "point defect", "of": {"defect": "Ni on Lu's site"}, "method": {"name": "HSE06 supercell at one k-point, with the atoms held where r²SCAN left them after a search in PBEsol, and corrected for its size", "program": "VASP 6.6.1, with our DFT code for the band gap and the permittivities, and pydefect 0.10.1 for the correction", "known_error": "Twelve levels of V to Ni in five semiconductors, none an oxide or halide, lay 0.2 eV too near the valence band on average and up to 0.75."}, "notes": ["Charges from +3 to −3 were calculated, in a supercell of 80 atoms whose images lie 11.4 Å apart. There, at one mean-value k-point, away from Γ, VASP relaxed 38 defect structures with PBEsol, and then, with r²SCAN, the best at each charge that the defect held. A relaxation stops, often at its first step in the second functional, once it is predicted to gain under 4 meV more in the first or 8 meV in the second, and that gain is counted. One that runs out of steps may have up to 50 meV left. The size correction (after Kumagai and Oba) uses a static permittivity of 25 to 45 by axis.", "Where Ni has a partly filled d or f shell, its levels are less sure, since its structures and spins come from semilocal functionals, and a hybrid too can misplace such a shell.", "In such a compound of Bi, HSE06's gap may be too wide as well as too narrow, and the levels' depths err with it.", "The remaining notes are on the crystal's structure and ground state.", "With spin–orbit coupling a gap in r²SCAN is usually too narrow, so it needn't be nearer the real one than the gap without."], "caution": "Some of these results are doubtful; see the notes after them.", "values": {"host_band_gap_eV": 3.96, "stable_charges": null, "transition_levels": [{"charges": "+3/0", "above_valence_band_eV": null, "below_conduction_band_eV": null}, {"charges": "0/-1", "above_valence_band_eV": 0.05, "below_conduction_band_eV": 3.91}, {"charges": "-1/-3", "above_valence_band_eV": 3.22, "below_conduction_band_eV": 0.74}]}, "structure": {"cell": {"a": 6.122, "b": 8.282, "c": 5.683}, "sites": [["Lu", "4a", 0, 0, 0], ["Bi", "4c", 0.0333, 0.25, 0.4878], ["O", "4c", 0.4538, 0.25, 0.639], ["O", "8d", 0.1828, 0.5635, 0.669]], "relaxed_in": "r²SCAN", "starting_structure": "a calculated one from the Open Quantum Materials Database"}, "ground_state": {"method": "r²SCAN", "program": "our DFT code", "energy_above_hull_meV_per_atom": 36, "magnetic_order": "none"}, "notes_on_the_results": {"notes": ["VASP then ran HSE06 on six of the defect's structures and on the perfect cell, with the atoms held. Those are the states that were stable in r²SCAN or might become so, with any other spin that lay lowest in PBEsol but that neither of the two could hold, and the hybrid hasn't tested any other charge. The valence-band top is the perfect cell's highest level, moved by r²SCAN's step from its k-point to the true top, and the gap of 4.0 eV is HSE06's by our DFT code. These values leave out spin–orbit coupling, which narrows the ground state's gap by 0.46 eV.", "As the Fermi level rises through the gap, the defect's charge seems to go from +3 to 0, then −1, then −3. (+3/0) isn't settled: at a charge of +2, its electron might trap itself in so polar a crystal, and no distortion that would trap it was calculated. Whatever that state's energy, the charges +3 and +1 cross 0.17 eV above the valence-band top and 3.79 eV below the conduction-band bottom. The charge of 0 may not be stable at all, since the state at a charge of +2 may lie lower. (0/−1) lies 0.05 eV above the valence-band top and 3.91 eV below the conduction-band bottom. (−1/−3) lies 3.22 eV above the valence-band top and 0.74 eV below the conduction-band bottom. It takes more than one electron at once (negative U), and there the charge −2 lies 0.27 eV higher.", "Counting from the valence-band top, the study from r²SCAN's energies, in the same gap, has (+1/0) at 0.40 eV; (0/−1) at 0.61 eV; (−1/−3) at 2.95 eV.", "At a charge of −1, with two unpaired electrons and 88% of the atoms' spin on one Ni, it has 6 O at 2.11 to 2.20 Å, where Lu had 6 O at 2.24 Å. At a charge of 0, with one unpaired electron and 73% of the atoms' spin on one Ni, it has 6 O at 1.96 to 2.26 Å, where Lu had 6 O at 2.24 Å. At a charge of −3, it has 2 O at 1.85 Å, where Lu had 6 O at 2.24 Å (of which 4 O are now 2.51 to 3.51 Å away), and lies 1.4 Å off the site. At a charge of +3, it has 6 O at 1.86 to 1.97 Å, where Lu had 6 O at 2.24 Å, and lies 0.4 Å off the site, and one O atom has moved 1.0 Å towards the defect's site, and two O have formed a bond of 1.46 Å.", "At a charge of +3, HSE06 leaves a force of 1.4 eV/Å, net of any in the perfect cell, on an atom, so that state might gain up to some tenths of an eV by relaxing.", "These further numbers aren't settled. By HSE06's own states, at +3, +1, 0, −1, −2 and −3, (+3/0) lies 0.02 eV above the valence-band top.", "No charge more positive than +3 was calculated, though it may reach one, so a level may be missing. Only the nearest neighbours are listed, so longer bonds may be left out.", "Another form of this crystal is 5 meV per atom lower, so this one may be unstable to a distortion that this supercell can't hold.", "The remaining notes are on the crystal's structure and ground state.", "Without spin–orbit coupling, a wide gap in r²SCAN of an oxide of Bi is typically within about 10% of the measured edge of absorption."]}, "run_times": {"this_property": ["Our DFT code, r²SCAN single point (20 atoms, 36 k-points): 10 s on 4 vCPUs (AMD EPYC).", "Our DFT code, HSE06 single point with band energies (20 atoms, 24 k-points, bands at 3 k-points): 95 s on 16 vCPUs (AMD EPYC).", "Our DFT code, r²SCAN single point with band energies (20 atoms, 64 k-points, bands at 4 k-points): 17 s on 4 vCPUs (AMD EPYC).", "Our DFT code, r²SCAN DFPT Γ-point phonons, permittivity and Born charges with their ground state (20 atoms, 36 k-points, further k-points of its own for the field's response): 74 s on 16 vCPUs (AMD EPYC).", "pydefect, finite-size charge corrections, 49 runs: 2 to 4 s each on 4 vCPUs, summing to 2.0 min.", "Its runs, timed or not, include those on the perfect crystal, and the semilocal search for the defect's structures."]}}